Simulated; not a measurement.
{"formula": "Cu2O3", "space_group": "Cmmm", "property": "band gap", "method": {"name": "HSE06, without phonons or spin–orbit coupling", "program": "dft", "known_error": "In our tests HSE06 left no gap in two magnets that are measured to have one of about 1 eV or more."}, "notes": ["The calculation keeps the crystal's symmetry, so it could miss a gap that needs orbitals or charges to order, or atoms to pair.", "The remaining notes are on the crystal's structure and ground state.", "Without a U, r²SCAN can turn an insulating oxide or halide with moments into a metal.", "r²SCAN can give a metal moments that are too large, or that the real one lacks, and can choose the wrong order."], "caution": "Some of these results are doubtful; see the notes after them.", "values": {"band_gap_eV": 0.0, "sizes_of_the_largest_moments_within_atomic_spheres_μB": {"Cu": 1.04, "O": 0.35}}, "structure": {"cell": {"a": 7.301, "b": 9.438, "c": 2.867}, "sites": [["Cu", "2a", 0, 0, 0], ["Cu", "2b", 0.5, 0, 0], ["Cu", "4f", 0.25, 0.25, 0.5], ["O", "4j", 0, 0.1301, 0.5], ["O", "8p", 0.1804, 0.3686, 0]], "relaxed_in": "r²SCAN", "starting_structure": "a calculated one from the Alexandria database"}, "ground_state": {"method": "r²SCAN", "program": "dft", "energy_above_hull_meV_per_atom": 79, "band_gap_eV": 0.0, "magnetic_order": "ferromagnetic", "kind_of_order_is_decided_in_this_method": false}, "notes_on_the_results": {"notes": ["Neither spin has a gap at the Fermi level in HSE06.", "HSE06's run for the gap ends with other moments than the ground state's: the net moment per formula unit goes from 1.41 to 1.83 μB.", "The remaining notes are on the crystal's structure and ground state.", "Another structure of this formula, one from the Materials Project in space group Fdd2, lies 6 meV per atom below the crystal.", "The magnetic order is undecided, since the lowest states are too close to rank with confidence."]}, "run_times": {"this_property": ["HSE06 single point with band energies, 2 runs (10 atoms, 150 k-points, bands at 10 k-points, spin-polarised): 7.1 to 7.6 min each on 16 vCPUs (AMD EPYC).", "PBEsol+U single point, 2 runs (10 atoms, 45 k-points, spin-polarised): 5 to 6 s each on 4 vCPUs (AMD EPYC).", "PBEsol+U search for the lowest filling of the orbitals (10 atoms, 45 k-points, spin-polarised, light settings): 50 s on 4 vCPUs (AMD EPYC).", "Together these used 4.0 vCPU-hours."]}}